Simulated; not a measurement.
{"formula": "Ag3TaSe3S", "space_group": "R3m", "property": "dielectric response", "method": {"name": "r²SCAN perturbation theory for the field, and r²SCAN+rVV10 finite displacements for the vibrations, at 0 K", "program": "dft", "known_error": "In our tests against measurements, in r²SCAN, electronic permittivities over 5, in transition metals' compounds, were typically 16% too high (12 crystals), and static ones under 20 in those compounds were 13% off (10, mostly measured at room temperature)."}, "notes": ["The indices and the reflectance, at normal incidence, hold well below the gap and above the vibrations, and the polarisability is by Clausius and Mossotti's relation. A single permittivity is a mean over directions, and the single index and the reflectance follow from the mean electronic permittivity. The principal indices are listed lowest first, and the birefringence is their spread.", "Tensors have x along a and y in the plane of a and b, and a Born tensor is that of the atom at its site's listed position, with a row for each direction of the field.", "The listed frequencies are harmonic, at Γ and transverse, with each degenerate set given once. Stability away from Γ wasn't calculated.", "The static permittivity is for a cell that keeps its shape, so it leaves out any part from a piezoelectric strain.", "The values leave out spin–orbit coupling.", "The remaining notes are on the crystal's structure and ground state.", "r²SCAN+rVV10 puts Cu's and Ag's filled d levels too high, so such a compound's gap is typically 0.6 to 1.1 eV too narrow, and can close."], "values": {"static_permittivity": 5.4, "electronic_permittivity": 5.05, "ionic_permittivity": 0.36, "refractive_index": 2.25, "principal_refractive_indices": [2.237, 2.237, 2.265], "birefringence": 0.028, "reflectance_below_the_gap": 0.147, "electronic_polarisability_Å3_per_formula_unit": 31.3, "static_permittivity_tensor": [[5.34, 0, 0], [0, 5.34, 0], [0, 0, 5.53]], "electronic_permittivity_tensor": [[5.0, 0, 0], [0, 5.0, 0], [0, 0, 5.13]], "born_charges_e": [{"site": "Ag", "mean": 0.46, "tensor": [[0.4, 0.05, -0.02], [0.05, 0.46, 0.01], [0.01, -0.01, 0.5]]}, {"site": "Ta", "mean": 1.86, "tensor": [[1.79, 0, 0], [0, 1.79, 0], [0, 0, 2.01]]}, {"site": "Se", "mean": -0.79, "tensor": [[-1.2, 0.51, -0.3], [0.51, -0.62, 0.17], [-0.33, 0.19, -0.54]]}, {"site": "S", "mean": -0.87, "tensor": [[-0.36, 0, 0], [0, -0.36, 0], [0, 0, -1.89]]}], "infrared_active_frequencies_cm-1": [35, 97, 101, 103, 110, 164, 176, 179, 236, 248, 262, 381], "permittivity_that_each_adds": [0.01, 0.01, 0.0, 0.05, 0.02, 0.0, 0.01, 0.02, 0.02, 0.09, 0.06, 0.06], "other_optical_frequencies_cm-1": [33, 162], "highest_polar_longitudinal_frequency_cm-1": 388}, "structure": {"cell": {"a": 8.52, "c": 10.894}, "sites": [["Ag", "9b", 0.1667, 0.8333, 0], ["Ta", "3a", 0, 0, 0.1669], ["Se", "9b", 0.1588, 0.8412, 0.2408], ["S", "3a", 0, 0, 0.9541]], "relaxed_in": "r²SCAN+rVV10", "starting_structure": "a guess, made by putting other elements into another crystal's structure, and relaxing or resizing it with learned potentials"}, "ground_state": {"method": "r²SCAN+rVV10", "program": "dft", "energy_above_hull_meV_per_atom": 37, "magnetic_order": "none"}, "notes_on_the_results": {"notes": ["Of the 0.36 that the ions add to the mean permittivity, 0.09 comes from the vibration at 248 cm⁻¹ (kinetic energy 53% Se, 27% Ta and 13% S), 0.06 from that at 381 cm⁻¹ (86% S and 13% Ta) and 0.06 from that at 262 cm⁻¹ (76% S and 11% Ta). The polar vibrations' mean frequency, weighted by what each adds and taken over inverse squares, is 171 cm⁻¹. That leaves out those under 97 cm⁻¹, which together add only 0.01.", "The lowest optical vibration's kinetic energy is 72% Ag and 28% Se, and the highest one's 86% S and 13% Ta."]}, "run_times": {"this_property": ["r²SCAN+rVV10 finite-difference Γ-point phonons with their ground state (8 atoms, 80 k-points): 51 s on 16 vCPUs (AMD EPYC).", "r²SCAN DFPT permittivity and Born charges with their ground state (8 atoms, 80 k-points, further k-points of its own for the field's response): 20 s on 16 vCPUs (AMD EPYC).", "Together these used 19 vCPU-minutes."]}}